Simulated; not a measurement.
{"formula": "SrGaZr2N4", "space_group": "Cmcm", "property": "relaxed structure and formation energy", "method": {"name": "r²SCAN", "program": "dft", "known_error": "On compounds other than oxides and halides in our tests, it missed measured formation enthalpies by 0.06 eV per atom and volumes by 1.6% on average. Its competing phases and elements may have used any of our builds. Put on one zero, their energies agreed within 0.13 meV per atom in nine of ten, but about one magnetic run in fifty ended in another state."}, "notes": ["A learned potential took the relaxation's first steps, and DFT finished it. No distortion of lower symmetry was looked for, except any that an order of spins or orbitals brings, so the crystal may be unstable against one.", "The hull is built from a list of measured and predicted phases of these elements, in the same method. Most of those were relaxed by a learned potential and then loosely by DFT, which in a few left the potential's cell as it was.", "In our tests the cohesive energies of 22 transition metals missed by 0.4 eV per atom on average, and a compound carries its elements' errors in proportion.", "The states at the Fermi level are averaged over about 0.1 eV.", "A label such as N1 counts that element's sites, in the structure's order.", "Our list of phases has no other structure of this formula, so none was compared."], "structure": {"cell": {"a": 3.297, "b": 11.336, "c": 11.366}, "sites": [["Sr", "4c", 0, 0.0981, 0.25], ["Ga", "4c", 0, 0.8285, 0.25], ["Zr", "8f", 0, 0.3709, 0.0397], ["N", "4a", 0, 0, 0], ["N", "4c", 0, 0.4203, 0.25], ["N", "8f", 0, 0.2659, 0.611]], "relaxed_in": "r²SCAN", "before_relaxation": {"source": "a calculated one from the Alexandria database", "space_group": "Cmcm", "cell": {"a": 3.316, "b": 11.438, "c": 11.459}, "sites": [["Sr", "4c", 0, 0.0982, 0.25], ["Ga", "4c", 0, 0.829, 0.25], ["Zr", "8f", 0, 0.3711, 0.039], ["N", "4a", 0, 0, 0], ["N", "4c", 0, 0.4215, 0.25], ["N", "8f", 0, 0.2666, 0.6115]]}}, "values": {"formation_energy_eV_per_atom": -1.373, "energy_above_hull_meV_per_atom": 75, "cohesive_energy_eV_per_atom": 5.77, "band_gap_eV": 0.0, "states_at_fermi_level_per_eV_per_atom": 0.19, "unenhanced_sommerfeld_coefficient_mJ_per_K2_per_mol_of_atoms": 0.46, "density_g_per_cm3": 6.19, "volume_Å3_per_atom": 13.28, "magnetic_order": "none", "dimensions_of_bonding": 3, "is_polar": false, "nearest_neighbours_Å": {"Ga–N": 1.91, "Zr–N": 2.09, "Sr–N": 2.6}, "neighbours": {"Sr": "8 N (2 at 2.60, 4 at 2.75 and 2 at 3.05 Å) and 3 Ga (1 at 3.06 and 2 at 3.09 Å) [1 more N at 3.65 Å]", "Ga": "4 N (2 at 1.91 and 2 at 1.95 Å) and 4 Zr at 2.94 Å [GaN₄ tetrahedron, angles 107 to 116°]", "Zr": "6 N at 2.09 to 2.45 Å, 2 Ga at 2.94 Å and 5 Zr (1 at 3.06, 2 at 3.30 and 2 at 3.32 Å) [ZrN₆ octahedron, uneven bonds, angles 80 to 102°]", "N1": "4 Zr at 2.25 Å and 2 Sr at 3.05 Å", "N2": "2 Ga at 1.95 Å (116° apart), 2 Zr at 2.45 Å and 2 Sr at 2.60 Å", "N3": "1 Ga at 1.91 Å, 3 Zr (1 at 2.09 and 2 at 2.40 Å) and 2 Sr at 2.75 Å"}, "shortest_distances_of_other_pairs_Å": {"Sr–Sr": 3.3, "Ga–Ga": 3.3, "Sr–Zr": 3.7}, "lowest_mixture_of_other_formulas": [{"formula": "SrZr4N6", "space_group": "Cmcm", "share_of_atoms": 0.516, "formation_energy_eV_per_atom": -1.759, "structure_is_from": "Alexandria"}, {"formula": "SrZrN2", "space_group": "P4/nmm", "share_of_atoms": 0.25, "formation_energy_eV_per_atom": -1.563, "structure_is_from": "the Materials Project"}, {"formula": "GaN", "space_group": "P6_3mc", "share_of_atoms": 0.188, "formation_energy_eV_per_atom": -0.653, "structure_is_from": "the Materials Project"}, {"formula": "SrGa2", "space_group": "P6/mmm", "share_of_atoms": 0.047, "formation_energy_eV_per_atom": -0.602, "structure_is_from": "the Materials Project"}], "energy_above_that_mixture_meV_per_atom": 75}, "notes_on_the_results": {"notes": ["Through its 8 N, Sr shares faces with 2 Sr, edges with 3 Ga and 10 Zr, and corners with 2 Sr, 2 Ga and 4 Zr. Through its 4 N, Ga shares edges with 3 Sr and 4 Zr, and corners with 2 Sr, 2 Ga (Ga–N–Ga 116°) and 2 Zr. Through its 6 N, Zr shares edges with 5 Sr, 2 Ga and 5 Zr, and corners with 2 Sr, 1 Ga and 3 Zr (Zr–N–Zr 154 to 180°).", "The formation energy is relative to fcc Sr (ferromagnetic in r²SCAN, unlike the real metal; the moments lower that metal by about 8 meV per Sr atom), α-Ga, ω-Zr (lower in r²SCAN than its usual form) and N₂ molecules.", "No lower state came from starting with parallel spins."]}, "run_times": {"relaxation_and_ground_state": ["The learned potential PET-MAD, first guess at the structure, which DFT may not use (16 atoms): 11 s on 4 vCPUs (AMD EPYC).", "r²SCAN single point, 2 runs (16 atoms): 14 s (225 k-points, light settings) and 15 s (48 k-points, spin-polarised) on 4 vCPUs (AMD EPYC).", "r²SCAN single point, 3 runs (16 atoms): from 8 s (225 k-points, spin-polarised, light settings) to 10 s (450 k-points) on 16 vCPUs (AMD EPYC), summing to 26 s.", "r²SCAN relaxation, 2 runs (16 atoms): 14 s (192 k-points, 6 steps) and 16 s (450 k-points, 4 steps) on 16 vCPUs (AMD EPYC).", "r²SCAN single point with band energies (16 atoms, 240 k-points, bands at 206 k-points): 18 s on 16 vCPUs (AMD EPYC).", "Together these used 22 vCPU-minutes."]}}